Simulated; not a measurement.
{"material": "amorphous Si₇₉H₂₁ at 2.302 g/cm³", "nominal_atomic_percent": {"H": 21.0, "Si": 79.0}, "how_its_cells_were_made": "Learned potentials (NEPs) cooled 6 melts of about 114 atoms (starting temperature 1800 to 2100 K) at 4.3 to 280 K/ps, at the stated density. Of several coolings of each, the amorphous one of lowest energy was annealed by the learned potential PET-MAD. The amorphous ones were 5 from NEP89 and 1 from the NEP fitted to PBEsol. VASP, in r²SCAN+rVV10 without spin, then relaxed each glass's atoms at 0 K. Springs hindered gas molecules from forming while it was hot. The density is an input. So fast a quench leaves far more dangling bonds than a real film has, and the composition may really crystallise or unmix.", "cells": 6, "density": {"method": "It's an input.", "g_per_cm3": 2.3}, "pressure": {"method": "The static pressure at that density, in r²SCAN+rVV10 by our DFT code.", "known_error": "It was within 1.5 GPa of VASP's in 19 films. It depends on the quench, and isn't a prediction of a deposited film's stress.", "gpa": 4.9}, "thermal_conductivity": {"method": "Calculated by the harmonic theory of Allen and Feldman, in r²SCAN+rVV10 without spin, by our plane-wave PAW DFT code. That relaxed each cell's atoms again at its volume, to 0.003 eV/Å, and found its force constants by perturbation theory, at 500 eV and the k-point (¼, ¼, ¼). They were interpolated to 4×4×4 wavevectors, with the long-ranged forces of the Born charges. Those forces are left out in cells 1, 3, 4 and 6, where the filled and empty levels at that k-point, which may be a defect's, lie within 0.5 eV, and the levels there are smeared by 0.05 eV. A mode's diffusivity sums its couplings to the others by the heat flux, and we gave that sum's delta function a Gaussian's standard deviation of 1.2 meV, which is four spacings of the lower half of the modes. The modes have Bose–Einstein statistics, and the structure is frozen at every temperature. Anharmonicity, the long free paths of sound waves, any electrons' heat and a film's interfaces are left out.", "known_error": "It failed its check, and can read far too low. For 17 films of silicon nitride, silicon and carbon at room temperature, it gave a median 0.7 of the measured value, and 0.4 to 1.0 for eight in ten. It told them apart no better than one constant does. Hydrogenated silicon came out at a third of the measured value, and a bulk diamond-like carbon at under a tenth. Three carbon films read 0.8 to 1.5 at room temperature, and 0.4 to 0.9 at 100 K.", "numerical_tests": "In tests on ten networks' cells, more k-points moved the value at 300 K by 1% or less, and the Born charges' forces by up to 3%. Twice the atoms raised silicon's by 11%. VASP's force constants, with our own sum, agreed within about 1% in one cell.", "cautions": ["Some of these results are doubtful; see the notes after them."], "at_300_k_w_per_m_k": 0.64, "its_standard_error_over_the_cells": 0.008, "by_cell_at_300_k_w_per_m_k": {"1": 0.659, "2": 0.639, "3": 0.661, "4": 0.614, "5": 0.645, "6": 0.622}, "thermal_diffusivity_at_300_k_mm2_per_s": 0.355, "by_temperature_w_per_m_k": {"100 K": 0.386, "150 K": 0.501, "200 K": 0.57, "250 K": 0.613, "300 K": 0.64, "400 K": 0.671, "500 K": 0.688, "600 K": 0.697}, "notes_on_the_results": {"cautions": ["In cells 1, 2, 3, 4 and 5, halving or doubling the Gaussian changes the value at 100 K by 11 to 15%."]}}, "minimum_thermal_conductivity": {"method": "Cahill and Pohl's formula, for comparison, with the speeds of sound from Voigt's averages of VASP's r²SCAN+rVV10 elastic constants. For those a learned potential proposed how the ions follow a strain.", "known_error": "For 17 films, the value at 300 K was a median 0.75 of the measured one, and 0.55 to 1.5 for eight in ten. It told them apart no better than one constant does.", "longitudinal_and_transverse_speeds_km_per_s": [7.53, 4.23], "at_300_k_w_per_m_k": 1.1, "at_high_temperature_w_per_m_k": 1.4}, "thermodynamics": {"method": "Our harmonic sums over the same r²SCAN+rVV10 modes of our DFT code, at constant volume.", "known_error": "They weren't checked against measurements. They leave out anharmonicity, expansion, the glass transition and the configurational entropy.", "heat_capacity_j_per_g_k": {"100 K": 0.304, "150 K": 0.472, "200 K": 0.609, "250 K": 0.711, "300 K": 0.784, "400 K": 0.878, "500 K": 0.933, "600 K": 0.97}, "vibrational_entropy_at_300_k_j_per_k_and_mole_of_atoms": 17.5, "zero_point_energy_mev_per_atom": 91.1}, "vibrations": {"method": "Our sums over the same harmonic r²SCAN+rVV10 modes and Allen–Feldman diffusivities of our DFT code, with the cells pooled. A participation ratio is 1 where all atoms share a mode's energy equally.", "known_error": "They weren't checked against measurements. In four cells of various glasses, VASP's wavenumbers agreed within about 5 cm⁻¹ (root mean square). So small a cell describes the lowest band poorly, and overstates a localised mode's participation ratio.", "columns": ["per cent of the modes", "their mean diffusivity in mm²/s", "per cent of the conductivity at 300 K", "their mean participation ratio at Γ", "per cent of the infrared intensity at Γ, by the Born charges of cells 2 and 5"], "by_wavenumber_per_cm": {"0 to 100": [4.8, 1.083, 20.8, 0.41, 0.4], "100 to 200": [23.4, 0.487, 43.7, 0.45, 1.6], "200 to 300": [8.2, 0.439, 12.8, 0.34, 1.7], "300 to 400": [11.8, 0.315, 11.8, 0.39, 1.5], "400 to 500": [20.1, 0.148, 8.2, 0.33, 2.8], "500 to 600": [14.9, 0.062, 2.2, 0.19, 13.0], "600 to 700": [6.1, 0.034, 0.4, 0.06, 25.1], "700 to 800": [2.3, 0.011, 0.0, 0.03, 8.7], "800 to 900": [1.2, 0.004, 0.0, 0.03, 3.3], "900 to 1000": [0.3, 0.003, 0.0, 0.03, 1.9], "1400 to 1500": [0.1, 0.049, 0.0, 0.01, 14.6], "1900 to 2000": [0.2, 0.0, 0.0, 0.01, 0.8], "2000 to 2100": [1.9, 0.001, 0.0, 0.01, 10.2], "2100 to 2200": [3.4, 0.002, 0.0, 0.01, 10.1], "2200 to 2300": [1.2, 0.004, 0.0, 0.02, 1.6]}}, "run_times": ["r²SCAN+rVV10 relaxation, perturbation theory and Allen–Feldman sums in our DFT code, 4 runs (114 to 115 atoms): 1,359 to 1,623 s each on 16 vCPUs (AMD EPYC).", "r²SCAN+rVV10 relaxation, perturbation theory with a field and Allen–Feldman sums in our DFT code, 2 runs (115 atoms): 1,599 to 1,902 s each on 16 vCPUs (AMD EPYC)."]}